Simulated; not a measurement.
{"formula": "MnSiO3", "space_group": "Cmme", "property": "relaxed structure and ground state", "method": {"name": "RPBE", "program": "dft", "in_general": "The crystal is relaxed with density functional theory in a plane-wave PAW code, using RPBE, a GGA functional, with spin. DFT starts from a learned potential's guess (PET-MAD or PET-OMat) where that lies near the starting structure, and from the starting structure too where the guess goes far. A few collinear magnetic orders are tried wherever a moment survives, and the relaxation keeps the starting symmetry unless such an order lowers it. All this is at 0 K, for perfectly ordered crystals, without zero-point energy, spin–orbit coupling, a Hubbard U or long-range dispersion forces."}, "values": {"volume_Å3_per_atom": 15.46, "density_g_per_cm3": 2.81, "formation_energy_eV_per_atom": -2.129, "band_gap_eV": 2.53, "least_direct_gap_eV": 2.61, "magnetic_order": "antiferromagnetic", "net_spin_moment_μB_per_formula_unit": 0.0, "largest_atomic_spin_moment_μB": 3.86}, "structure": {"cell": {"a": 5.487, "b": 9.822, "c": 5.739}, "sites": [["Mn", "4a", 0.25, 0, 0], ["Si", "4g", 0, 0.25, 0.3411], ["O", "4f", 0.25, 0.25, 0.5], ["O", "8m", 0, 0.1118, 0.1799]], "relaxed_in": "RPBE", "starting_structure": "a measured one from the Crystallography Open Database", "before_relaxation": {"space_group": "P2_1/c", "cell": {"a": 9.627, "b": 9.179, "c": 5.298, "beta": 103.29}, "sites": [["Mn", "4e", 0.2465, 0.0181, 0.4757], ["Mn", "4e", 0.249, 0.6507, 0.4809], ["Si", "4e", 0.0498, 0.1646, 0.805], ["Si", "4e", 0.4569, 0.1615, 0.2431], ["O", "4e", 0.1017, 0.2106, 0.1166], ["O", "4e", 0.1226, 0.659, 0.768], ["O", "4e", 0.1294, 0.0185, 0.7544], ["O", "4e", 0.3709, 0.6587, 0.1921], ["O", "4e", 0.3794, 0.0058, 0.2156], ["O", "4e", 0.3976, 0.2367, 0.4846]]}}, "measured": ["The calculation began from the structure of COD 1544671 (Tokonami et al., Mineralogical Journal 9, 424, 1979)."], "notes_on_the_results": {"notes": ["Relaxed MnSiO₃: space group Cmme, 10 atoms in the primitive cell, 15.46 Å³ per atom, 2.81 g/cm³", "The crystal began in space group P2_1/c with 40 atoms in the primitive cell, and ended within 0.03 Å of this higher symmetry.", "Neighbours: Mn has 4 O at 2.04 Å and 2 Mn at 2.74 Å [MnO₄ tetrahedron, angles 95 to 119°]. Si has 4 O (2 at 1.64 and 2 at 1.65 Å) [SiO₄ tetrahedron]. O1 has 2 Si at 1.65 Å (180° apart). O2 has 1 Si at 1.64 Å and 2 Mn at 2.04 Å. The shortest Si–Si distance is 3.29 Å and Mn–Si 3.43 Å.", "DFT ends in this structure both from the starting structure and from a learned potential's guess.", "Formation energy: −2.129 eV per atom, from α-Mn (space group I-43m, taken as ferrimagnetic, unlike the real metal), Si (space group Fd-3m) and O₂ molecules.", "Magnetism: antiferromagnetic, with no net moment. Spins are opposed in all of the Mn–Mn pairs at 2.74 Å. The spins form alternating (110) layers, 2.4 Å apart. The moments within atomic spheres, whose radii are about 0.4 of each atom's shortest bond and so grow with it, are Mn ±3.86 μB.", "This is the lowest state found from 77 collinear starts. On one structure close to the final one, rougher runs with fewer k-points give the states these energies in meV per Mn, by the share of Mn–Mn pairs that are opposed: this order (all at 2.74 Å, all at 4.91 Å and none at 5.74 Å), −247; all at 2.74 Å, all at 4.91 Å and half at 5.74 Å, −247; all at 2.74 Å, all at 4.91 Å and all at 5.74 Å, −247; all at 2.74 Å, none at 4.91 Å and all at 5.74 Å, −242; parallel, 0. With each relaxed and with the full k-points, this state lies 182 meV per Mn below parallel spins. The list leaves out further states, from −242 up.", "Band gap (RPBE): 2.53 eV, indirect, from a point near k = (0.44, 0.01, 0) to Γ. The least direct gap is 2.61 eV, at Γ. Here k is in the reciprocal axes of the conventional cell."]}, "run_times": {"this_calculation": ["The learned potential PET-OMat, first guess at the structure, which DFT may not use (40 atoms): 13 s on 4 vCPUs (Intel Xeon).", "RPBE single point, 16 runs (spin-polarised): from 10 s (40 atoms, 12 k-points, light settings) to 24 s (40 atoms, 20 k-points) on 4 vCPUs (AMD EPYC), summing to 4.3 min.", "RPBE single point, 70 runs (spin-polarised): from 6 s (40 atoms, 12 k-points, light settings) to 44 s (80 atoms, 18 k-points, light settings) on 16 vCPUs, summing to 14 min.", "RPBE relaxation, 14 runs (40 atoms, spin-polarised): from 14 s (12 k-points, 2 steps) to 2.1 min (84 k-points, 2 steps) on 16 vCPUs, summing to 11 min.", "RPBE single point with band energies (10 atoms, 240 k-points, bands at 148 k-points, spin-polarised): 9 s on 16 vCPUs (AMD EPYC).", "RPBE single point with band energies (10 atoms, 240 k-points, bands at 15 k-points, spin-polarised): 17 s on 4 vCPUs (AMD EPYC).", "Together these used 6.9 vCPU-hours."]}}